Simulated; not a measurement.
{"formula": "Sr3PtAu", "space_group": "Cmmm", "property": "Bader charges", "method": {"name": "r²SCAN, with Bader's analysis of the density", "program": "our DFT code", "known_error": "In our tests on over 100 crystals, our DFT code's and VASP's mean charges of an element differed by 0.01 e in the median, and by about 0.3 e at most, in perchlorates, where our DFT code's match a calculation with all the electrons."}, "notes": ["Sites are numbered by element in the order of the structure's list, and are given only where an element's atoms differ by 0.05 e or more.", "A Bader charge is not an oxidation state: in a salt it's usually smaller, and in an alloy it also counts how the atoms share the space.", "Our own script averages the atoms' charges, and gives any maximum of the density on a bond between two like atoms of a non-metal or metalloid to those atoms.", "Electrons between the atoms, as in an electride, count as an atom's unless the density has a maximum there.", "The values leave out spin–orbit coupling."], "structure": {"cell": {"a": 10.55, "b": 14.982, "c": 4.307}, "sites": [["Sr", "4i", 0, 0.3467, 0], ["Sr", "8q", 0.1832, 0.1231, 0.5], ["Pt", "4e", 0.25, 0.25, 0], ["Au", "2a", 0, 0, 0], ["Au", "2c", 0.5, 0, 0.5]], "relaxed_in": "r²SCAN", "starting_structure": "a calculated one from the Alexandria database"}, "values": {"mean_charges_e": {"Sr": 1.26, "Pt": -2.07, "Au": -1.71}, "charges_of_unlike_sites_e": {"Au1": -1.59, "Au2": -1.83}, "mean_basin_volumes_Å3": {"Sr": 23.8, "Pt": 46.9, "Au": 52.0}}, "ground_state": {"method": "r²SCAN", "program": "our DFT code", "energy_above_hull_meV_per_atom": 104, "magnetic_order": "none"}, "notes_on_the_results": {"notes": ["The remaining notes are on the crystal's structure and ground state.", "Another structure of this formula, one from Alexandria in space group P2_1/c, lies 87 meV per atom below the crystal."]}, "run_times": {"this_property": ["Our DFT code, r²SCAN single point with Bader charges (10 atoms, 288 k-points): 92 s on 4 vCPUs (Intel Xeon)."]}}